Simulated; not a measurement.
{"formula": "K2Mg2Ge2O7", "space_group": "P-31m", "property": "spin–orbit splittings at the band edges", "method": {"name": "r²SCAN with spin–orbit coupling", "program": "dft", "known_error": "In our tests on 11 semiconductors with no atom heavier than tellurium, r²SCAN's split-off energies were typically 5% under the measured ones (in Carrier and Wei, arXiv:cond-mat/0403409), while its gaps are usually too narrow, and its spin splittings have had only one test against measurement (Sakano et al., arXiv:1205.3005)."}, "notes": ["The bands, and so the gap, were made self-consistent with spin–orbit coupling, with no atom moved.", "The crystal has an inversion, which with time reversal keeps every level twofold, so no band's spins are split.", "The remaining notes are on the crystal's structure and ground state.", "The gap in r²SCAN is typically 20 to 30% too narrow, by our tests."], "values": {"r²SCAN_gap_without_the_coupling_eV": 4.38, "r²SCAN_gap_with_the_coupling_eV": 4.37, "valence_top_at": "Γ", "conduction_bottom_at": "Γ", "valence_spin_splitting_meV": 0, "valence_spin_splitting_coefficient_α_eV_Å": 0, "conduction_spin_splitting_meV": 0, "conduction_spin_splitting_coefficient_α_eV_Å": 0}, "structure": {"cell": {"a": 5.198, "c": 6.774}, "sites": [["K", "2c", "1/3", "2/3", 0], ["Mg", "2d", "1/3", "2/3", 0.5], ["Ge", "2e", 0, 0, 0.2673], ["O", "1a", 0, 0, 0], ["O", "6k", 0.3287, 0, 0.3241]], "relaxed_in": "r²SCAN", "starting_structure": "a guess, made by putting other elements into another crystal's structure, and relaxing or resizing it with learned potentials"}, "ground_state": {"method": "r²SCAN", "program": "dft", "energy_above_hull_meV_per_atom": 0, "magnetic_order": "none"}, "notes_on_the_results": {"notes": ["Without the coupling, neither edge is a threefold level that lies clear of the other bands, so no split-off energy is given."]}, "run_times": {"this_property": ["r²SCAN+SOC single point with band energies (13 atoms, 81 k-points, with a search for the band edges over many further k-points): 5 s on 16 vCPUs (AMD EPYC)."]}}